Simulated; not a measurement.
{"formula": "Nb5PdAu4", "space_group": "P4/mmm", "property": "plasma frequency and Fermi velocity", "method": {"name": "r²SCAN", "program": "The DFT code and BoltzTraP2 26.3.1", "known_error": "In our tests on 28 metals, its plasma frequencies missed the measured ones by 13% in the median and were mostly too high, most of all in the magnets Fe and FeSn, at 1.7 and 2.6 times the measured."}, "notes": ["BoltzTraP2 interpolated the bands from 819 irreducible k-points. The sums over the Fermi surface are at 300 K, without spin–orbit coupling. The plasma frequency is Drude's, unscreened. All electrons are taken to have one mean free path λ, which isn't calculated. Correlations that make electrons heavier are left out."], "values": {"plasma_frequency_eV": 6.31, "rms_fermi_velocity_1e5_m_per_s": 6.05, "resistivity_times_mean_free_path_1e-16_ohm_m2": 8.05, "lowest_plasma_frequency_eV": 4.91, "highest_plasma_frequency_eV": 6.91, "resistivity_times_mean_free_path_along_best_axis_1e-16_ohm_m2": 6.41, "resistivity_times_mean_free_path_along_worst_axis_1e-16_ohm_m2": 16.5}, "structure": {"cell": {"a": 2.854, "c": 20.997}, "sites": [["Nb", "1a", 0, 0, 0], ["Nb", "2g", 0, 0, 0.2019], ["Nb", "2g", 0, 0, 0.4042], ["Pd", "1d", 0.5, 0.5, 0.5], ["Au", "2h", 0.5, 0.5, 0.101], ["Au", "2h", 0.5, 0.5, 0.3027]], "relaxed_in": "r²SCAN", "starting_structure": "a calculated one from the Alexandria database"}, "ground_state": {"method": "r²SCAN", "program": "dft", "energy_above_hull_meV_per_atom": 68, "magnetic_order": "none"}, "notes_on_the_results": {"notes": ["The plasma frequency is 6.91 eV in the ab plane and 4.91 along c, with a root mean square of 6.31. On their own k-mesh, these sums have 0.71 states per eV and atom at the Fermi level.", "The resistivity times λ is 6.41 × 10⁻¹⁶ Ω m² in the ab plane and 16.5 along c, with a harmonic mean of 8.05."]}, "run_times": {"this_property": ["r²SCAN single point with band energies (10 atoms, 256 k-points, bands at 70 k-points): 15 s on 4 vCPUs (AMD EPYC).", "r²SCAN single point with band energies, 6 runs (10 atoms, 256 k-points): from 11 s (bands at 135 k-points) to 36 s (bands at 320 k-points) on 16 vCPUs, summing to 1.9 min.", "BoltzTraP2, band interpolation and Boltzmann transport, 4 runs (10 atoms, 12 bands): from 16 s (70 irreducible k-points) to 23 s (819 irreducible k-points) on 4 vCPUs (AMD EPYC), summing to 80 s.", "Together these used 38 vCPU-minutes."]}}